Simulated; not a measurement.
{"formula": "Cu2InGaS4", "space_group": "I-4", "property": "point defect", "of": {"defect": "Mg on Cu's site", "site": ["Cu", "2c", 0, 0.5, 0.25]}, "method": {"name": "HSE06 supercell at one k-point, with the atoms held where r²SCAN left them after a search in PBEsol, and corrected for its size", "program": "VASP 6.6.1, with our DFT code for the band gap and the permittivities, and pydefect 0.10.1 for the correction", "known_error": "Twenty donors' levels were 0.13 eV from measured ones on average, but the eight deeper than 0.1 eV were 0.3 off and the worst 1.2."}, "notes": ["Only the nearest neighbours are listed, so longer bonds may be left out.", "A shallow level's depth isn't the hybrid's own, since the model takes its mass and permittivity from the study in r²SCAN.", "The remaining notes are on the crystal's structure and ground state.", "r²SCAN puts Cu's and Ag's filled d levels too high, so such a compound's gap is typically 0.6 to 1.1 eV too narrow, and can close."], "caution": "Some of these results are doubtful; see the notes after them.", "values": {"host_band_gap_eV": 1.67, "stable_charges": [1, 0], "transition_levels": [{"charges": "+1/0", "above_valence_band_eV": 1.65, "below_conduction_band_eV": 0.02, "kind": "shallow donor"}]}, "structure": {"cell": {"a": 5.416, "c": 10.839}, "sites": [["Cu", "2a", 0, 0, 0], ["Cu", "2c", 0, 0.5, 0.25], ["In", "2b", 0, 0, 0.5], ["Ga", "2d", 0, 0.5, 0.75], ["S", "8g", 0.2342, 0.2363, 0.8685]], "relaxed_in": "r²SCAN", "starting_structure": "a calculated one from the Open Quantum Materials Database"}, "ground_state": {"method": "r²SCAN", "program": "our DFT code", "energy_above_hull_meV_per_atom": 4, "magnetic_order": "none"}, "notes_on_the_results": {"notes": ["Charges from +1 to −1 were calculated, in a supercell of 48 atoms whose images lie 10.1 Å apart. There, at one mean-value k-point, away from Γ, VASP relaxed ten defect structures with PBEsol, and then, with r²SCAN, the best at each charge that the defect held. A relaxation stops, often at its first step in the second functional, once it is predicted to gain under 4 meV more in the first or 8 meV in the second, and that gain is counted. One that runs out of steps may have up to 50 meV left. The size correction (after Kumagai and Oba) uses a static permittivity of 10.3 to 10.9 by axis. Of two sites it is on the one that is lowest at a charge of +1, by 0.05 eV in PBEsol. Its other charges were started only there, and on another site its levels may differ.", "VASP then ran HSE06 on two of the defect's structures and on the perfect cell, with the atoms held. Those are the states that were stable in r²SCAN or might become so, and the hybrid hasn't tested any other charge. The valence-band top is the perfect cell's highest level, moved by r²SCAN's step from its k-point to the true top, and the gap of 1.7 eV is HSE06's by our DFT code.", "As the Fermi level rises through the gap, the defect's charge goes from +1 to 0. (+1/0) is shallow: no deeper state of its electron was found, and a hydrogen-like model with a calculated band mass of 0.16 free-electron masses binds it by roughly 0.019 eV. No negative state was found to be stable in the gap.", "Counting from the valence-band top, the study from r²SCAN's energies, in the same gap, has (+1/0) shallow, about 0.019 eV from the conduction-band bottom by a hydrogen-like model.", "At a charge of +1, it has 4 S at 2.43 Å, where Cu had 4 S at 2.32 Å.", "In HSE06 some of the charge is in a band at a charge of 0, so that state is left out.", "At a charge of −1 the extra electrons spread widely from each of the search's usual starting structures that settled in PBEsol, whose conduction band lies too low. So four distorted starting structures were relaxed again at a k-point where that band lies 0.23 eV higher. The lowest structure that kept those electrons localised was relaxed in r²SCAN at the usual k-point, and kept them there too.", "These further numbers aren't settled. A state at a charge of 0 isn't counted, since some of the charge is in a band. If it is counted, then by HSE06's own states, at +1 and 0, (+1/0) lies 0.80 eV inside the conduction band. The energy of so spread an electron depends on the cell. At its one k-point, the perfect crystal's lowest empty level lies 1.11 eV above the conduction-band bottom, and the electron gains up to 0.14 eV by exchange with itself."]}, "run_times": {"this_property": ["Our DFT code, r²SCAN single point (8 atoms, 75 k-points): 11 s on 4 vCPUs (AMD EPYC).", "Our DFT code, HSE06 single point (8 atoms, 5×5×5 k-mesh): 37 s on 16 vCPUs (AMD EPYC).", "Our DFT code, r²SCAN single point with band energies (8 atoms, 128 k-points, bands at 4 k-points): 14 s on 4 vCPUs (AMD EPYC).", "Our DFT code, r²SCAN DFPT Γ-point phonons, permittivity and Born charges with their ground state (8 atoms, 245 k-points, further k-points of its own for the field's response): 67 s on 16 vCPUs (AMD EPYC).", "pydefect, finite-size charge corrections, 14 runs: 2 to 3 s each on 4 vCPUs, summing to 40 s.", "Its runs, timed or not, include those on the perfect crystal, and the semilocal search for the defect's structures."]}}